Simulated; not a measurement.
{"formula": "MgS", "space_group": "F-43m", "property": "point defect", "of": {"defect": "Zn on Mg's site"}, "method": {"name": "HSE06 supercell at one k-point, with the atoms held where r²SCAN left them after a search in PBEsol, and corrected for its size", "program": "VASP 6.6.1, with our DFT code for the band gap and the permittivities, and pydefect 0.10.1 for the correction", "known_error": "This sort of defect wasn't checked systematically, but donors' levels deeper than 0.1 eV were 0.3 eV from measured ones on average, and anion vacancies' 0.5 eV."}, "notes": ["An electron that might trap itself beside it wasn't sought.", "The remaining notes are on the crystal's structure and ground state.", "The gap in r²SCAN is typically 20 to 30% too narrow, by our tests."], "caution": "Some of these results are doubtful; see the notes after them.", "structure": {"cell": {"a": 5.663}, "sites": [["Mg", "4a", 0, 0, 0], ["S", "4c", 0.25, 0.25, 0.25]], "relaxed_in": "r²SCAN", "starting_structure": "a calculated one from the Open Quantum Materials Database"}, "values": {"stable_charges": null, "transition_levels": null}, "ground_state": {"method": "r²SCAN", "program": "our DFT code", "energy_above_hull_meV_per_atom": 31, "magnetic_order": "none"}, "notes_on_the_results": {"notes": ["Charges from +2 to −2 were calculated, in a supercell of 54 atoms whose images lie 12.0 Å apart. There, at one mean-value k-point, away from Γ, VASP relaxed 18 defect structures with PBEsol, and then, with r²SCAN, the best at each charge that the defect held. A relaxation stops, often at its first step in the second functional, once it is predicted to gain under 4 meV more in the first or 8 meV in the second, and that gain is counted. One that runs out of steps may have up to 50 meV left. The size correction (after Kumagai and Oba) uses a static permittivity of 6.2.", "VASP then ran HSE06 on three of the defect's structures and on the perfect cell, with the atoms held. Those are the states that were stable in r²SCAN or might become so, and the hybrid hasn't tested any other charge. The valence-band top is the perfect cell's highest level, moved by r²SCAN's step from its k-point to the true top, and the gap of 4.5 eV is HSE06's by our DFT code.", "Its levels in HSE06 aren't settled, since the study in r²SCAN, with self-interaction taken out, traps a hole on it, and the hybrid binds it less than that study does, and by under 0.6 eV if at all, on a structure from that study.", "Counting from the valence-band top, the study from r²SCAN's energies, in the same gap, has (+1/0) at 0.36 eV. That study's energy at a charge of +1 isn't plain r²SCAN's, whose self-interaction tends to spread a carrier. The trapped hole's energy is taken from its orbital, as calculated in the same structure without that carrier. Not all of that study's levels are settled.", "These further numbers aren't settled. By HSE06's own states, at +2, +1 and 0, (+1/0) lies 0.11 eV inside the valence band, and (+2/0) lies 0.15 eV above the valence-band top.", "The remaining notes are on the crystal's structure and ground state.", "The crystal lies 31 meV per atom above another structure of this formula, a measured one (COD 9008672) in space group Fm-3m."]}, "run_times": {"this_property": ["Our DFT code, r²SCAN single point (2 atoms, 6×6×6 k-mesh): 3 s on 4 vCPUs (Intel Xeon Platinum 8488C).", "Our DFT code, HSE06 single point with band energies (2 atoms, 5×5×5 k-mesh, bands at 2 k-points): 6 s on 16 vCPUs (AMD EPYC).", "Our DFT code, r²SCAN single point with band energies (2 atoms, 7×7×7 k-mesh, bands at 4 k-points): 3 s on 4 vCPUs (AMD EPYC 9R45).", "Our DFT code, r²SCAN DFPT Γ-point phonons, permittivity and Born charges with their ground state (2 atoms, 6×6×6 k-mesh, further k-points of its own for the field's response): 6 s on 4 vCPUs (Intel Xeon 6975P-C).", "pydefect, finite-size charge corrections, 22 runs: 2 to 3 s each on 4 vCPUs (AMD EPYC), summing to 48 s.", "Its runs, timed or not, include those on the perfect crystal, and the semilocal search for the defect's structures."]}}